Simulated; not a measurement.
{"formula": "Pd8Al2Ge", "space_group": "C2/m", "property": "Bader charges", "method": {"name": "r²SCAN, with Bader's analysis of the density", "program": "our DFT code", "known_error": "In our tests on over 100 crystals, our DFT code's and VASP's mean charges of an element differed by 0.01 e in the median, and by about 0.3 e at most, in perchlorates, where our DFT code's match a calculation with all the electrons."}, "notes": ["Sites are numbered by element in the order of the structure's list, and are given only where an element's atoms differ by 0.05 e or more.", "A Bader charge is not an oxidation state: in a salt it's usually smaller, and in an alloy it also counts how the atoms share the space.", "Our own script averages the atoms' charges, and gives any maximum of the density on a bond between two like atoms of a non-metal or metalloid to those atoms.", "Electrons between the atoms, as in an electride, count as an atom's unless the density has a maximum there."], "values": {"mean_charges_e": {"Pd": -0.55, "Al": 1.96, "Ge": 0.49}, "charges_of_unlike_sites_e": {"Pd1": -0.48, "Pd2": -0.71, "Pd3": -0.62, "Pd4": -0.4}, "mean_basin_volumes_Å3": {"Pd": 17.4, "Al": 5.7, "Ge": 12.8}}, "structure": {"cell": {"a": 14.347, "b": 4.103, "c": 5.868, "beta": 108.67}, "sites": [["Pd", "4i", 0.0968, 0, 0.4549], ["Pd", "4i", 0.1664, 0, 0.9513], ["Pd", "4i", 0.3059, 0, 0.7162], ["Pd", "4i", 0.474, 0, 0.2267], ["Al", "4i", 0.3143, 0, 0.3095], ["Ge", "2a", 0, 0, 0]], "relaxed_in": "r²SCAN", "starting_structure": "a calculated one from the Alexandria database"}, "ground_state": {"method": "r²SCAN", "program": "our DFT code", "energy_above_hull_meV_per_atom": 33, "magnetic_order": "none"}, "run_times": {"this_property": ["Our DFT code, r²SCAN single point with Bader charges (11 atoms, 576 k-points): 24 s on 16 vCPUs (AMD EPYC)."]}}